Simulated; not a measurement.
{"formula": "LaRhF6", "space_group": "R-3", "property": "spin–orbit splittings at the band edges", "method": {"name": "r²SCAN with spin–orbit coupling", "program": "dft", "known_error": "In our tests on 11 semiconductors with no atom heavier than tellurium, r²SCAN's split-off energies were typically 5% under the measured ones (in Carrier and Wei, arXiv:cond-mat/0403409), while its gaps are usually too narrow, and its spin splittings have had only one test against measurement (Sakano et al., arXiv:1205.3005)."}, "notes": ["The bands, and so the gap, were made self-consistent with spin–orbit coupling, with no atom moved.", "The crystal has an inversion, which with time reversal keeps every level twofold, so no band's spins are split.", "Coordinates of k are in the reciprocal axes of the conventional cell.", "The remaining notes are on the crystal's structure and ground state.", "In our tests on compounds of Rh, Ir, Pd, Pt or Au with oxygen or a halogen, the gap in r²SCAN was typically 30 to 50% narrower than HSE06's, which may itself be too wide."], "structure": {"cell": {"a": 5.312, "c": 15.216}, "sites": [["La", "3a", 0, 0, 0], ["Rh", "3b", 0, 0, 0.5], ["F", "18f", 0.0406, 0.3617, 0.2439]], "relaxed_in": "r²SCAN", "starting_structure": "a calculated one, made by putting other elements into a structure from the Materials Project or the Crystallography Open Database and relaxing it with the learned potential PET-OMat"}, "values": {"r²SCAN_gap_without_the_coupling_eV": 2.62, "r²SCAN_gap_with_the_coupling_eV": 2.5, "valence_top_at": "zone-boundary point k = (0, 0, 1.5)", "conduction_bottom_at": "zone-boundary point k = (0, 0.5, 1)", "valence_split_off_energy_eV": 0.23, "valence_spin_splitting_meV": 0, "valence_spin_splitting_coefficient_α_eV_Å": 0, "conduction_spin_splitting_meV": 0, "conduction_spin_splitting_coefficient_α_eV_Å": 0}, "ground_state": {"method": "r²SCAN", "program": "dft", "energy_above_hull_meV_per_atom": 91, "magnetic_order": "none"}, "notes_on_the_results": {"notes": ["Without the coupling, the valence edge at the zone-boundary point k = (0, 0, 1.5) has three levels within 56 meV. With it, the second pair of levels there lies 215 meV lower than the first, and the third 253 meV lower. That fits one threefold level which the crystal field has split, with a split-off energy of 230 meV, though the levels' orbitals weren't examined. The coupling has the reverse of its sign in p orbitals, so papers often give this energy a minus sign.", "Without the coupling, the conduction edge isn't a threefold level that lies clear of the other bands, so it gets no split-off energy."]}, "run_times": {"this_property": ["r²SCAN+SOC single point with band energies (8 atoms, 81 k-points, with a search for the band edges over many further k-points): 8 s on 16 vCPUs (AMD EPYC)."]}}